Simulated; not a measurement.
{"what": "Modifying a surface, as before an etch: added N, on bare Ge(100), with buckled dimers (p(2×2))", "coverage": "2 N atoms in the cell, which is 1.6 per nm², or 1/4 for each (1×1) cell of the unreconstructed face", "series": "The coverage changes, through 2, 4, 8, 12 and 16 in the cell.", "method": "Plane-wave PAW DFT in our DFT code, with a smooth cutoff centred on 570 eV, a Γ-centred 3×3 mesh, a dipole correction, and Gaussian smearing of 0.02 eV, extrapolated to zero. Slabs and gases were relaxed in r²SCAN+rVV10. RPBE, rev-vdW-DF2 and HSE06 are single points on the r²SCAN+rVV10 structures and lattice, and of those only rev-vdW-DF2 has dispersion. The cell keeps the untreated lattice, so a modified layer can be strained. Energies have no zero-point, thermal or spin–orbit terms, and none is a barrier. Each slab's energy had a search for lower electronic states, spin-polarised ones included (a lighter one in HSE06). Each gas is the lowest of a few shapes, in each functional's own lowest spin, which needn't be the measured ground state.", "starting_surface": "Ge₅₆H₁₆, over 128.0 Å². The slab was cut from the bulk crystal, with 7 atomic layers and an H-capped back. The lowest 2 layers and their H are held. The p(2×2) buckling stands in for the real face's closely related c(4×2).", "search": "Basin hopping with short anneals, on the learned potentials PET-MAD-XS and PET-MAD-S (1.6), which have no spin, tried 4,574 structures, with the added atoms on the surface, in its bonds and beneath it. The lowest structures on like materials and with other added elements were also tried here, first on a learned potential. The surface's own atoms could move, but none was added or lost. A structure didn't count if a molecule had come off, if two like added atoms had bonded, if one lay among the held atoms, or if it stood over 6 Å above the starting top. DFT calculated 16 of them and relaxed 9, with PET-MAD-S choosing the optimiser's steps. The lowest in this cell needn't be the real surface's form, nor one that it can reach.", "known_errors": "This kind's check against measurements passed for structures, and missed for energies and levels. In r²SCAN+rVV10, 25 bond lengths of adatoms on metals, Si and Ge were off by a mean 1.3% (0.03 Å), and the commonest site was right in all 30 layers, though for I on Ni(100) the lowest structure was a rebuilt one, and not the measured overlayer. It overbound H, O, Cl and I on metals by a mean 12% of the bond to the free atom (0.41 eV in 14 cases, against a mark of 8%), and by 28% in the four with a halogen. On those 14, rev-vdW-DF2 erred by 12% and RPBE by 5%. They take the lowest calculated coverage, which can be below the measured one. In r²SCAN+rVV10, eight changes of a work function, ionisation energy or electron affinity were off by a mean 38% (0.51 eV, against a mark of 25%), and 11 of 12 measured signs were right. The largest error was 87% (2.6 eV), for O on diamond, where the search found a rebuilt layer that the real surface needn't have. No binding energy was checked on a semiconductor. Against nine measured enthalpies of reactions among main-group gases, the bare electronic energies were off by a mean 2% (0.16 eV) in r²SCAN+rVV10, 8% in RPBE, 5% in rev-vdW-DF2 and 2% in HSE06. Against four of tungsten's fluorides, which also lack spin–orbit coupling, r²SCAN+rVV10 overbound by a mean 7% (0.9 eV). Removal energies haven't been checked against measurements, and aren't etch rates. They can jump by several eV between coverages, with how well the hole heals. Of about 1,600 whose remaining atoms another calculation also reached, a fifth were over 10% lower with the rest in its lowest known form. RPBE's removal energies can be far below the others'. In one test each on Si, TiN and HfO₂, relaxing the slabs in RPBE at its own volume raised them by 1, 5 and 19% (up to 0.65 eV), which closed under a fifth of that difference. A second search, twice as hard and from another seed, ended over 0.05 eV a cell above or below the first in 3 of 78 plain overlayers, and in 33 of 76 rebuilt layers. Those 33 differed by a median 3% of the mean reaction energy (0.04 eV), and four by over 10%. On the same structures and one k-point, VASP differed from our DFT code by a mean 0.7% in both 173 reaction energies (0.01 eV) and 100 removal energies (0.03 eV). Lower structures can still have been missed. A rebuilt layer's shift of levels depends on the structure that its search ended in, which all the methods share. In 76 such layers a second search moved it by a mean 22% (0.24 eV) in r²SCAN+rVV10, and by up to 2 eV, with a change of sign. It moved 78 plain overlayers' shifts by a mean 4%, and seven of those by 0.05 to 0.5 eV.", "lowest_structure_in_r²SCAN+rVV10": "Back bonds broken in the cell: 3. Added atoms that lie beneath a neighbour: 1. Atoms other than H, N, O, S and halogens that lie over 1.2 Å from the starting places that they best match: 1 Ge (up to 1.2 Å).", "reaction_energies_eV (negative is downhill)": [{"reaction": "1/2 N₂(g) → N(surface)", "mean_from_the_starting_surface": {"r²SCAN+rVV10": 0.2, "RPBE": 0.59, "rev-vdW-DF2": 0.23, "HSE06": 0.43}, "methods_on_its_sign": "they agree"}, {"reaction": "N(g) → N(surface)", "mean_from_the_starting_surface": {"r²SCAN+rVV10": -4.6, "RPBE": -4.47, "rev-vdW-DF2": -4.92, "HSE06": -4.47}, "methods_on_its_sign": "they agree"}, {"reaction": "NH₃(g) → N(surface) + 3/2 H₂(g)", "mean_from_the_starting_surface": {"r²SCAN+rVV10": 1.19, "RPBE": 1.39, "rev-vdW-DF2": 1.08, "HSE06": 1.54}, "methods_on_its_sign": "they agree"}], "taking_off_an_atom": {"about": "The energy to take one atom of the surface into the gas, alone or with ligands from within 5 Å. PET-MAD-S ranked up to 12 unlike atoms that have enough within that reach, mostly with only their own and the nearest others, and DFT relaxed what the easiest of those left behind. That had no further search, so each value is an upper bound on its reaction's energy in this cell. A lone atom was taken from a modified site. Bonds and moves are net changes, since a like atom can drop into the hole. Only these products were tried.", "from_this_surface": [{"leaves_as": "Ge(g)", "its_unpaired_electrons_in_r²SCAN+rVV10": 2, "energy_eV": {"r²SCAN+rVV10": 4.78, "RPBE": 3.78, "rev-vdW-DF2": 4.32, "HSE06": 4.47}, "methods_on_the_sign": "they agree", "bonds_cut": {"Ge–Ge": 3}, "atoms_tried": 4, "largest_move_of_the_rest_Å": 0.49}], "from_the_starting_surface": [{"leaves_as": "Ge(g)", "its_unpaired_electrons_in_r²SCAN+rVV10": 2, "energy_eV": {"r²SCAN+rVV10": 5.17, "RPBE": 4.04, "rev-vdW-DF2": 4.58, "HSE06": 4.93}, "methods_on_the_sign": "they agree", "bonds_cut": {"Ge–Ge": 3}, "atoms_tried": 4, "largest_move_of_the_rest_Å": 0.74}]}, "the_modified_layer": {"about": "All in r²SCAN+rVV10, as means over each group. For the surface's own atoms, two numbers are the values before and after the modification. Bonds are judged by distance. A back bond joins two of the starting surface's atoms, other than H and terminal groups, and counts as broken once it's 25% longer or another atom has gone into it. ICOHP (more negative for a stronger covalent bond, and not a bond energy) and the bond order ICOBI come from our DFT code's own, still provisional projection, and compare only between bonds of the same elements. Bader's charges are left out where their basins are in doubt. Löwdin's depend on the projection, and show only trends.", "added_atoms": [{"atoms": "1 N, bonded to 3 Ge, with at least one of those over 0.6 Å above it", "height_over_those_Å": 0.14, "Bader_charge_e": -1.51, "Löwdin_charge_e": -0.76, "N–Ge": {"length_Å": 1.888, "range_Å": [1.83, 1.92], "ICOHP_eV": -6.77, "ICOBI": 0.89}}, {"atoms": "1 N, bonded to 3 Ge", "height_over_those_Å": 0.49, "Bader_charge_e": -1.5, "Löwdin_charge_e": -0.77, "N–Ge": {"length_Å": 1.89, "range_Å": [1.84, 1.93], "ICOHP_eV": -6.72, "ICOBI": 0.88}}], "lowest_and_highest_added_atom_over_the_starting_top_Å": [-1.05, -0.27], "mean_distance_to_the_nearest_like_added_atom_Å": {"N": 2.58}, "the_surface's_atoms": [{"atoms": "2 Ge, bonded to 1 N of the added atoms", "rise_Å": -0.25, "Bader_charge_e": [0.02, 0.57], "change_of_Löwdin_charge_e": 0.49, "back_bonds_an_atom": {"before": 3.5, "kept": 2.5, "broken": 1.0}, "kept_back_bonds": {"to": "Ge", "length_Å": [2.512, 2.504], "ICOHP_eV": [-4.67, -4.87], "ICOBI": [0.856, 0.863]}}, {"atoms": "2 Ge, bonded to 2 N of the added atoms", "rise_Å": 0.3, "Bader_charge_e": [-0.01, 0.99], "change_of_Löwdin_charge_e": 0.6, "back_bonds_an_atom": {"before": 3.5, "kept": 1.5, "broken": 2.0}, "kept_back_bonds": {"to": "Ge", "length_Å": [2.504, 2.492], "ICOHP_eV": [-4.73, -4.89], "ICOBI": [0.86, 0.822]}}], "broken_back_bonds_in_the_cell": 3}, "levels_eV": {"about": "The edges are the highest filled and lowest empty levels on the mesh, from the vacuum over the top face. The whole slab's are often states of its untreated back, so the upper half's take only levels with a third or more of their weight above about the starting slab's middle, and can jump by 1 eV or more as a level crosses that share. They are a thin slab's, which may be surface states, and aren't the bulk's ionisation energy or electron affinity.", "edges": {"r²SCAN+rVV10": {"before": {"whole_slab": [-4.97, -4.65], "upper_half": [-4.97, -4.65]}, "after": {"whole_slab": [-5.01, -4.28], "upper_half": [-5.01, -4.28]}}, "HSE06": {"before": {"whole_slab": [-5.07, -4.41], "upper_half": [-5.07, -4.41]}, "after": {"whole_slab": [-5.09, -4.04], "upper_half": [-5.09, -4.04]}}}, "rise_of_the_vacuum_level_over_the_held_atoms'_potential": {"r²SCAN+rVV10": -0.04, "RPBE": -0.03, "rev-vdW-DF2": -0.01, "HSE06": -0.04}}, "other_structures": {"others_that_r²SCAN+rVV10_relaxed_to_within_0.01_to_0.2_eV_a_cell": 4}, "structure": {"about": "Relaxed in r²SCAN+rVV10, in Cartesian Å, and without its 48 deepest atoms.", "cell": [[11.313, 0.0, 0.0], [0.0, 11.313, 0.0], [0.0, 0.0, 29.0]], "added": ["N 1.14 7.78 11.41", "N 11.01 5.78 10.63"], "others": ["Ge 8.56 8.65 11.77", "Ge 10.66 7.21 11.73", "Ge 3.25 2.41 11.66", "Ge 0.14 11.29 11.66", "Ge 8.21 3.37 11.64", "Ge 1.75 9.50 11.26", "Ge 4.95 0.76 10.87", "Ge 6.45 4.97 10.86", "Ge 4.05 9.89 10.13", "Ge 7.28 7.15 10.11", "Ge 1.51 1.42 10.10", "Ge 4.31 4.05 10.10", "Ge 7.19 1.58 10.10", "Ge 10.06 9.85 10.07", "Ge 9.87 4.40 9.97", "Ge 1.12 6.74 9.78", "Ge 5.64 8.46 8.76", "Ge 8.53 11.30 8.72", "Ge 0.03 2.84 8.72", "Ge 2.94 5.53 8.67", "Ge 2.78 0.03 8.52", "Ge 5.71 2.79 8.49", "Ge 8.50 5.72 8.45", "Ge 11.28 8.46 8.42"]}, "run_times": ["r²SCAN+rVV10 relaxation of the starting surface in our DFT code, with other functionals' single points (72 atoms): 644 s on 16 vCPUs (AMD EPYC).", "r²SCAN+rVV10 relaxations of a gas in our DFT code, with other functionals' single points, 5 runs (1 to 4 atoms): 29 to 365 s each on 8 vCPUs (AMD EPYC, Intel Xeon).", "relaxations with the treatment undone, on the learned potential PET-MAD-S (1.6): 36 s on 16 vCPUs (Intel Xeon Platinum 8259CL).", "r²SCAN+rVV10 relaxations of the surfaces that products leave behind, in our DFT code, with other functionals' single points, 2 runs (71 to 73 atoms): 1,548 to 2,861 s each on 16 vCPUs (AMD EPYC).", "HSE06 single points in our DFT code, from r²SCAN+rVV10's states (71 atoms): 132 s on one H200.", "basin hopping on the learned potentials PET-MAD-XS and PET-MAD-S (1.6), 2 runs (74 atoms): 575 to 671 s each on 16 vCPUs (AMD EPYC, Intel Xeon).", "r²SCAN+rVV10 relaxations of a coverage's candidates in our DFT code, with other functionals' single points (74 atoms): 3,654 s on 16 vCPUs (Intel Xeon).", "relaxations with a learned potential, and not DFT, 2 runs (74 atoms): 1 s each on one shared H100.", "HSE06 single points in our DFT code, from r²SCAN+rVV10's states (73 atoms): 2,893 s on 32 vCPUs (Intel Xeon)."]}